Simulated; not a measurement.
{"formula": "NbBi2", "space_group": "C2/m", "property": "electric field gradients and quadrupole couplings", "method": {"name": "r²SCAN+rVV10", "program": "dft", "known_error": "In our tests on 74 crystals, 83 quadrupole couplings of various elements lay typically 10% from the measured ones, and within 25% four times in five, though small ones can be far off."}, "notes": ["The gradients are for atoms at rest. Vzz is the tensor's principal value of largest size. A coupling is the size of eQVzz/h, for the isotope's tabulated quadrupole moment Q (Stone, IAEA, INDC(NDS)-0833, 2021, and for Bi arXiv:2503.19488). A site's number counts its element's sites in the structure's order. The gradients are calculated with harder PAW data than usual, which can change the gradients at elements other than Bi by about a tenth.", "Spin–orbit coupling is left out, which can move the gradients at and beside Bi. In our tests it moved some heavy elements' by next to nothing, and Bi's in Bi₂Se₃ by over half."], "caution": "Some of these results are doubtful; see the notes after them.", "values": {"sites": {"Nb": {"Vzz_1e21_V_per_m2": -7.58, "asymmetry": 0.18, "isotope": "93Nb", "quadrupole_coupling_size_MHz": 58.7, "highest_NQR_line_MHz": 9.75}, "Bi1": {"Vzz_1e21_V_per_m2": -48.2, "asymmetry": 0.81, "Vzz_axis": "at 44° to its shortest bond (to Nb)", "isotope": "209Bi", "quadrupole_coupling_size_MHz": 492, "highest_NQR_line_MHz": 77.5}, "Bi2": {"Vzz_1e21_V_per_m2": -16.7, "asymmetry": 0.59, "Vzz_axis": "at 48° to its shortest bond (to Nb)", "isotope": "209Bi", "quadrupole_coupling_size_MHz": 171, "highest_NQR_line_MHz": 27.6}}}, "structure": {"cell": {"a": 10.74, "b": 3.776, "c": 8.61, "beta": 120.58}, "sites": [["Nb", "4i", 0.148, 0, 0.1858], ["Bi", "4i", 0.1519, 0, 0.5393], ["Bi", "4i", 0.4064, 0, 0.1145]], "relaxed_in": "r²SCAN+rVV10", "starting_structure": "a calculated one from the Alexandria database"}, "ground_state": {"method": "r²SCAN+rVV10", "program": "dft", "energy_above_hull_meV_per_atom": 44, "magnetic_order": "none"}, "notes_on_the_results": {"notes": ["By Löwdin's projections, Bi1's p orbital along the axis of Vzz holds 1.22 electrons, and the two across it 1.01 each on average; Bi2's p orbital along the axis of Vzz holds 1.16 electrons, and the two across it 1.09 each on average. These counts move charge from anions to cations, so they compare only between sites with like neighbours, and to about 0.03 electron. In our tests such counts followed large changes of a gradient, but not always those of about 10%.", "At Nb, a coarser mesh of k-points may change the gradient by up to a quarter, or by 0.04 × 10²¹ V/m² where it is small.", "Where the asymmetry is near 1, Vzz's sign and axis say little."]}, "run_times": {"this_property": ["r²SCAN+rVV10 single point with electric field gradients, 2 runs (6 atoms, 800 eV cutoff): 37 s (1,344 k-points) and 61 s (2,688 k-points) on 16 vCPUs (AMD EPYC).", "r²SCAN+rVV10 single point (6 atoms, 640 k-points): 14 s on 16 vCPUs (AMD EPYC).", "Together these used 30 vCPU-minutes."]}}